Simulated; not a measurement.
{"formula": "HfPtAl2", "space_group": "Cmcm", "property": "orbital make-up of the electronic states", "method": {"name": "r²SCAN, with Löwdin's projections of the states", "program": "our DFT code", "known_error": "In our tests on 61 crystals, our DFT code and VASP agreed within 0.05 eV on a centre and 1 point on a share nine times in ten, but another choice of orbitals often changes a share by 10 to 60% of itself, and typically moves a centre by 0.1 eV, or by 0.3 for an early metal's d and 0.7 for a metal's p."}, "notes": ["Our DFT code projects the states on free atoms' orbitals, made orthogonal by Löwdin's method, and our own script averages over energy, so counts and shares are approximate.", "A shell's centre is the mean energy of the middle 80% of its filled states, over all its element's atoms, and its marks are the means around their 10% and 90% points. Its count includes its share of the bonds, so a formally empty shell has one too.", "Energies are from the Fermi level, and states are counted down to −12 eV, or −17 for Hf 5d and Al 3p. A shell may have gaps between its marks, so its centre is a mean and needn't be a level. Weight in a distant band can pull a mark far out, and the centre too.", "Densities of states are of both spins, and are converged to about 5%, except beside narrow peaks and in dips. Those at the Fermi level are averaged over about 0.1 eV, so beside a steep edge they take in its tail.", "The rest of the states lies in shells that aren't named, such as most elements' outer s, or in no orbital, as between the atoms. Most metals' empty p shells aren't projected on, so their neighbours' counts and shares take in part of that weight.", "These states are calculated without spin–orbit coupling, which would split Hf 5d and Pt 5d."], "structure": {"cell": {"a": 4.183, "b": 9.767, "c": 6.591}, "sites": [["Hf", "4c", 0, 0.0698, 0.25], ["Pt", "4c", 0, 0.7893, 0.25], ["Al", "8f", 0, 0.3672, 0.0498]], "relaxed_in": "r²SCAN", "starting_structure": "a calculated one from the Alexandria database"}, "values": {"filled_shells": {"Hf 5d": {"electrons_per_atom": 3.0, "centre_eV": -2.82, "lower_mark_eV": -6.6, "upper_mark_eV": -0.6}, "Pt 5d": {"electrons_per_atom": 8.9, "centre_eV": -4.83, "lower_mark_eV": -6.3, "upper_mark_eV": -2.9}, "Al 3p": {"electrons_per_atom": 2.3, "centre_eV": -4.01, "lower_mark_eV": -7.9, "upper_mark_eV": -1.2}}, "states_at_the_fermi_level_per_eV_per_atom": 0.31, "mean_states_per_eV_per_atom_in_ranges_from_the_fermi_level": {"−1.5 to 0 eV": 0.38, "−0.3 to 0 eV": 0.25, "0 to 0.3 eV": 0.38, "0 to 1.5 eV": 0.52}, "shares_at_the_fermi_level_percent": {"Hf 5d": 54, "Al 3p": 24, "Pt 5d": 11, "the rest": 12}, "states_at_the_fermi_level_per_eV_per_atom_of_its_element": {"Hf 5d": 0.67, "Pt 5d": 0.14, "Al 3p": 0.15}}, "ground_state": {"method": "r²SCAN", "program": "our DFT code", "energy_above_hull_meV_per_atom": 49, "magnetic_order": "none"}, "notes_on_the_results": {"notes": ["Within 1.5 eV of the Fermi level the density of states, per eV and atom and averaged over about 0.1 eV, is highest (0.72) at +0.55 eV. Within 1.5 eV of the Fermi level it is lowest (0.19) at −0.45 eV."]}, "run_times": {"this_property": ["Our DFT code, r²SCAN single point with density of states (8 atoms, 486 k-points, 2,890-point k-mesh for the density of states): 26 s on 16 vCPUs (AMD EPYC)."]}}